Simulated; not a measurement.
{"film": "amorphous In–Ga oxide (In:Ga = 1:5)", "defect": "an oxygen vacancy", "method": "Plane-wave PAW DFT in VASP 6.6.1, with the potentials In_d, Ga_d_GW, Zn, O and H, at 450 eV, in a periodic amorphous cell of about 72 metal atoms, made self-consistent at the one k-point (¼, ¼, ¼). Each run begins with a rough one in PBEsol, which in a charged cell gives a BRMIX warning, as it starts from neutral atoms. Every run is a single point at a structure that r²SCAN relaxed in our DFT code, in a cell that a learned potential had quenched. A defect's structure is a minimum from a search about one site. It needn't be the lowest there, nor its charge the stable one. The cell has one defect for about 100 O, and a uniform background cancels any charge. Its O are matched to the perfect film's by the least movement, which also names any vacant site, and a distance from the defect is from the nearest of that site and its H. The O K edge is the absorption of X-rays by one O's 1s electron, in the dipole approximation, as the mean of three polarisations. The cell is made self-consistent, without spin, with a whole 1s electron or half of one taken from that O and from the cell, in the meta-GGA r²SCAN or LAK. With that density held, the empty levels are found at four special k-points. A line's energy is its level, plus the cost in total energy of the whole hole in the same functional, plus one constant for each method, which puts crystalline ZnO's highest peak at 537.6 eV, the median of seven published spectra, which span 1.1 eV. Lines are Gaussians, 1 eV wide at half height, and there are no vibrations or excitations of a second electron. Everything is for 528 to 548 eV. The edge is where the cross-section first reaches 0.25 Mb, the mean energy is weighted by it, and a peak is a maximum that stands out by 3% of the highest. An initial-state shift is the depth of r²SCAN's 1s level with no hole, less the mean in the perfect cell. For that, the levels of the half of the atoms that lie furthest from the defect are aligned with the perfect cell's. The O is the hydroxyl's, or at a vacancy the one within 4 Å whose level the vacancy changes most, up or down. It's compared with the O at the same site of the perfect film. A film's spectrum would be the mean over all its O. In, Ga and Zn count as bonded to O within 2.65, 2.35 and 2.5 Å, and to H within 2.45, 2.2 and 2.25, and H to O within 1.3.", "film's_making": "The film is modelled by 8 cubic, periodic and stoichiometric cells of 180 atoms, with no surface and no hydrogen of their own. A learned potential cooled each from a melt, at 10 K/ps from 1,900 to 700 K, at no pressure. r²SCAN relaxed the cells to zero pressure, though a cube keeps a shear stress of about 1 GPa, and aged them: it put a vacancy (neutral, and +2) or a proton at each O, or a hydride beside each metal atom, relaxed, undid that and relaxed again, and kept any form that was over 0.04 eV lower with no O–O or metal–metal bond. A wider search can still find lower ones. A sputtered or ALD film isn't made so, and its structure may differ.", "known_errors": "At three sites in r²SCAN with a whole hole, a 3×3×3 mesh in place of the four k-points changed the cross-section by 1% on average, and moved the edge and peaks by at most 0.1 eV, though a faint peak can come or go. No larger cell was tried, and no second code has repeated a spectrum.", "lab_check": "Six measured peaks of crystalline β-Ga₂O₃, In₂O₃ and Mg(OH)₂ were compared with our nearest ones. On the scale that we had fixed beforehand, from the highest peaks of ZnO and MgO, r²SCAN's with a whole hole were 1.0 eV off on average, or 30% of the peaks' spacing, which misses our bar of 15%. That matched different peaks of MgO, so after seeing the spectra we set the scale here on ZnO alone. On it the miss is 0.5 eV (15%) with a whole hole in either functional, which is no fresh test. Half a hole does as well on the oxides, but gives no separate first peak in the hydroxide. The heights weren't checked, and we found no measured spectrum of a film like these or of a defect.", "series": "O K edges: oxygen vacancies in amorphous In–Ga oxide (In:Ga = 1:5)", "cell": {"name": "cell 6, site 110", "atoms_with_no_defect": "In12 Ga60 O108", "side_Å": 13.13, "film's_density_g/cm³": 5.5}, "charge": "0", "metals_about_the_vacant_site_in_the_perfect_film": "InGa2", "atoms_within_4_Å_of_the_defect_or_described_below,_by_their_numbers_in_this_cell,_xyz_in_Å": "the vacant site: 0.00 0.00 0.00; In 0: 0.95 -0.23 -0.94; Ga 43: -0.30 1.08 0.97; O 82: 0.59 -2.31 -0.17; O 95: -0.90 -0.26 2.21; Ga 18: 0.03 -1.92 1.65; O 98: -1.39 0.29 -2.44; O 141: -1.79 2.17 0.29; O 120: 1.53 -0.93 2.31; O 84: -2.08 -1.90 -0.88; O 76: 2.97 -0.54 -0.25; O 124: 0.81 2.28 1.91; O 150: 1.15 0.47 -2.90; In 5: -1.57 2.35 -1.92; Ga 39: -2.94 -0.64 -1.91; O 160: 0.62 3.45 -0.82; O 118: 0.02 -2.02 -3.03; Ga 27: -0.96 -3.05 -1.76; Ga 70: 3.10 -1.39 1.40; O 147: -1.51 -2.98 1.77; Ga 38: -3.48 1.26 0.78; O 168: -3.51 -0.52 1.34; Ga 23: -0.36 -0.22 -3.90; O 88: -3.68 0.85 -1.11; Ga 16: -2.61 -0.15 2.94", "O": "atom 95", "is": "the most changed O within 4 Å", "neighbours_(and_how_many_O_each_metal_has)": "Ga at 1.86 Å (4 O), Ga at 1.92 Å (3 O), Ga at 1.98 Å (5 O)", "from_the_defect_Å": 2.4, "in_the_perfect_film": "Ga at 1.85 Å (5 O), Ga at 1.88 Å (4 O), Ga at 2.10 Å (5 O)", "moved_from_there_Å": 0.43, "initial-state_shift_in_r²SCAN_eV": 0.29, "of_which_the_change_from_the_perfect_film_eV": 0.34, "absorption_in_the_perfect_film": {"cross-section_in_Mb_at_every_0.5_eV_from_528_eV": {"r²SCAN, whole hole": "0.00 0.00 0.00 0.00 0.00 0.00 0.01 0.06 0.15 0.32 0.58 0.99 1.20 1.10 0.91 0.65 0.56 0.55 0.56 0.67 0.84 0.90 0.88 0.79 0.72 0.71 0.69 0.65 0.54 0.43 0.37 0.30 0.25 0.25 0.30 0.35 0.39 0.41 0.44 0.45 0.43", "r²SCAN, half a hole": "0.00 0.00 0.00 0.00 0.00 0.01 0.03 0.08 0.15 0.24 0.44 0.73 0.95 1.15 1.17 0.93 0.72 0.61 0.61 0.70 0.80 0.95 1.03 0.95 0.92 0.98 0.98 0.87 0.72 0.62 0.51 0.40 0.34 0.35 0.38 0.40 0.43 0.48 0.52 0.52 0.47", "LAK, whole hole": "0.00 0.00 0.00 0.00 0.00 0.00 0.02 0.06 0.17 0.33 0.60 0.98 1.15 1.04 0.85 0.62 0.54 0.54 0.55 0.67 0.81 0.86 0.83 0.75 0.70 0.69 0.68 0.63 0.53 0.43 0.37 0.30 0.25 0.26 0.31 0.36 0.39 0.41 0.44 0.45 0.41"}, "peaks_in_eV_(and_Mb)": {"r²SCAN, whole hole": "534.0 (1.20), 538.6 (0.91)", "r²SCAN, half a hole": "534.8 (1.20), 538.9 (1.03), 540.7 (0.99), 547.2 (0.53)", "LAK, whole hole": "534.0 (1.15), 538.6 (0.86), 547.3 (0.45)"}, "edge_eV": {"r²SCAN, whole hole": 532.31, "r²SCAN, half a hole": 532.55, "LAK, whole hole": 532.27}, "mean_energy_eV": {"r²SCAN, whole hole": 538.85, "r²SCAN, half a hole": 539.27, "LAK, whole hole": 538.88}}, "absorption_with_the_defect": {"cross-section_in_Mb_at_every_0.5_eV_from_528_eV": {"r²SCAN, whole hole": "0.00 0.00 0.00 0.00 0.00 0.00 0.01 0.04 0.13 0.31 0.67 1.07 1.14 0.97 0.99 1.06 0.90 0.71 0.62 0.60 0.58 0.54 0.53 0.53 0.49 0.49 0.57 0.62 0.56 0.50 0.41 0.31 0.28 0.29 0.31 0.37 0.44 0.46 0.47 0.49 0.47", "r²SCAN, half a hole": "0.00 0.00 0.00 0.00 0.00 0.00 0.03 0.08 0.16 0.31 0.51 0.75 0.95 1.05 1.21 1.24 1.11 0.97 0.83 0.76 0.71 0.67 0.67 0.62 0.57 0.60 0.70 0.75 0.72 0.64 0.50 0.39 0.35 0.34 0.37 0.44 0.48 0.50 0.53 0.55 0.52", "LAK, whole hole": "0.00 0.00 0.00 0.00 0.00 0.00 0.01 0.05 0.15 0.33 0.72 1.09 1.08 0.91 0.96 1.01 0.86 0.69 0.59 0.56 0.56 0.52 0.51 0.50 0.47 0.48 0.56 0.60 0.54 0.48 0.41 0.31 0.27 0.28 0.31 0.37 0.44 0.46 0.45 0.47 0.45"}, "peaks_in_eV_(and_Mb)": {"r²SCAN, whole hole": "533.8 (1.16), 535.4 (1.07), 541.4 (0.62)", "r²SCAN, half a hole": "535.3 (1.26), 541.5 (0.75)", "LAK, whole hole": "533.7 (1.14), 535.3 (1.02), 541.4 (0.60)"}, "edge_eV": {"r²SCAN, whole hole": 532.37, "r²SCAN, half a hole": 532.33, "LAK, whole hole": 532.32}, "mean_energy_eV": {"r²SCAN, whole hole": 538.8, "r²SCAN, half a hole": 539.06, "LAK, whole hole": 538.78}}, "change_from_the_perfect_film_eV": {"edge": {"r²SCAN, whole hole": 0.06, "r²SCAN, half a hole": -0.22, "LAK, whole hole": 0.06}, "mean energy": {"r²SCAN, whole hole": -0.05, "r²SCAN, half a hole": -0.22, "LAK, whole hole": -0.1}}, "run_times": ["r²SCAN ground state, with core levels and field gradients, in VASP, 2 runs (179 to 180 atoms): 700 to 748 s each on 16 vCPUs (AMD EPYC, Intel Xeon).", "r²SCAN single point with a core hole, and its absorption at that density, in VASP, 2 runs (179 to 180 atoms): 1,885 to 2,912 s each on 16 vCPUs (AMD EPYC, Intel Xeon).", "r²SCAN single point with half a core hole, and its absorption at that density, in VASP, 2 runs (179 to 180 atoms): 2,140 to 2,251 s each on 16 vCPUs (AMD EPYC, Intel Xeon).", "LAK single point with a core hole, and its absorption at that density, in VASP, 2 runs (179 to 180 atoms): 1,852 to 2,603 s each on 16 vCPUs (AMD EPYC, Intel Xeon).", "LAK ground state, with core levels and field gradients, in VASP, 2 runs (179 to 180 atoms): 712 to 744 s each on 16 vCPUs (Intel Xeon)."]}